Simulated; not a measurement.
{"formula": "AsS2", "space_group": "P-1", "property": "relaxed structure and formation energy", "method": {"name": "r²SCAN+rVV10", "program": "dft", "known_error": "On crystals of molecules or chains in our tests, it missed measured formation enthalpies by 0.07 eV per atom and volumes by 3% on average. Its competing phases and elements may have used any of our builds. Put on one zero, their energies agreed within 0.13 meV per atom in nine of ten, but about one magnetic run in fifty ended in another state."}, "notes": ["The hull is built from a list of measured and predicted phases of these elements, in the same method. Most of those were relaxed by a learned potential and then loosely by DFT, which in a few left the potential's cell as it was.", "A label such as S1 counts that element's sites, in the structure's order.", "The formation energy is relative to grey As and orthorhombic S₈.", "The gap in r²SCAN+rVV10 is typically 20 to 30% too narrow, by our tests."], "caution": "Some of these results are doubtful; see the notes after them.", "values": {"formation_energy_eV_per_atom": -0.066, "energy_above_hull_meV_per_atom": 78, "cohesive_energy_eV_per_atom": 3.14, "band_gap_eV": 1.69, "gap_is_direct": false, "least_direct_gap_eV": 1.82, "density_g_per_cm3": 3.18, "volume_Å3_per_atom": 24.16, "magnetic_order": "none", "dimensions_of_bonding": 1, "is_polar": false, "nearest_neighbours_Å": {"S–S": 2.09, "As–S": 2.24}, "neighbours": {"As": "3 S (1 at 2.24, 1 at 2.37 and 1 at 2.38 Å) [AsS₃ trigonal pyramid]", "S1": "2 As at 2.24 and 2.37 Å (90° apart)", "S2": "1 S at 2.09 Å and 1 As at 2.38 Å (S–S–As 95°)"}, "lowest_mixture_of_other_formulas": [{"formula": "As2S3", "space_group": "P2_1/c", "share_of_atoms": 0.833, "formation_energy_eV_per_atom": -0.172, "structure_is_from": "the Materials Project"}, {"formula": "S", "share_of_atoms": 0.167}], "energy_above_that_mixture_meV_per_atom": 78}, "structure": {"cell": {"a": 3.878, "b": 5.65, "c": 7.351, "alpha": 68.69, "beta": 75.16, "gamma": 83.05}, "sites": [["As", "2i", 0.2328, 0.427, 0.2235], ["S", "2i", 0.2674, 0.7641, 0.9393], ["S", "2i", 0.4727, 0.3548, 0.6394]], "relaxed_in": "r²SCAN+rVV10", "before_relaxation": {"source": "a calculated one from the Alexandria database", "space_group": "P-1", "cell": {"a": 3.801, "b": 6.561, "c": 7.446, "alpha": 71.58, "beta": 75.36, "gamma": 87.6}, "sites": [["As", "2i", 0.1919, 0.4381, 0.2163], ["S", "2i", 0.2831, 0.7305, 0.9483], ["S", "2i", 0.4525, 0.3817, 0.6363]]}}, "notes_on_the_results": {"notes": ["DFT reaches this structure both by itself and after a learned potential has taken the relaxation's first steps. No distortion of lower symmetry was looked for, except any that an order of spins or orbitals brings, so the crystal may be unstable against one.", "Through its 3 S, As shares an edge with 1 As.", "The strongest bonds, judged by their lengths, form chains, and the shortest contact between those is As–S at 2.95 Å.", "Another structure of this formula, one from OQMD in space group C2, whose strongest bonds, judged by their lengths, form layers, lies 62 meV per atom below the crystal. That structure has a formation energy of −0.128 eV per atom and 23.5 Å³ per atom, and is listed with 12 atoms in its primitive cell. On its own mesh of k-points, that structure's gap is 2.0 eV in r²SCAN+rVV10.", "Another structure of this formula, one from the Materials Project in space group P2_1, lies 59 meV per atom below the crystal.", "No moments survive from a start with parallel spins.", "The band gap is indirect, from a point near k = (−0.18, 0.36, 0.38) to a point near k = (0.15, −0.2, 0.36). The least direct gap lies at a point near k = (0.14, −0.2, 0.43). Here k is in the reciprocal axes of the conventional cell."]}, "run_times": {"relaxation_and_ground_state": ["The learned potential PET-MAD, first guess at the structure, which DFT may not use (6 atoms): 12 s on 4 vCPUs (AMD EPYC).", "r²SCAN+rVV10 single point, 2 runs (6 atoms, spin-polarised): 9 s (54 k-points) and 10 s (72 k-points) on 4 vCPUs (AMD EPYC).", "r²SCAN+rVV10 relaxation, 3 runs (6 atoms): from 6 s (72 k-points, 2 steps) to 17 s (300 k-points, 7 steps) on 16 vCPUs (AMD EPYC), summing to 36 s.", "r²SCAN+rVV10 relaxation, 2 runs (6 atoms, 45 k-points, 8 steps): 11 to 12 s each on 4 vCPUs (AMD EPYC).", "r²SCAN+rVV10 single point with band energies (6 atoms, 72 k-points, bands at 261 k-points): 6 s on 16 vCPUs (AMD EPYC).", "r²SCAN+rVV10 single point with band energies, 3 runs (6 atoms, 72 k-points): from 7 s (bands at 15 k-points) to 12 s (bands at 134 k-points) on 4 vCPUs (AMD EPYC), summing to 28 s.", "Together these used 17 vCPU-minutes."]}}